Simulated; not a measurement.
{"formula": "CoGe", "space_group": "P2_13", "property": "phonon-limited electrical resistivity", "method": {"name": "An attempt at harmonic phonons and their coupling to each spin's electrons by linear response in PBEsol, without spin–orbit coupling", "program": "dft", "known_error": "It leaves out magnons and disorder of the spins, and in our tests it gave 0.24 to 0.79 times the measured resistivities of seven magnets that are ordered at 300 K, and Fe's current a polarisation of 21%, against 77% measured in a film (arXiv:2412.20531)."}, "notes": ["It's in PBEsol since the DFT code's linear response in r²SCAN doesn't take magnets.", "The remaining notes are on the crystal's structure and ground state.", "A real form can lie above another if it is made at high pressure or temperature. DFT can also misrank two forms, as r²SCAN puts rutile above anatase, and hcp Co above bcc.", "r²SCAN puts the magnetic metals Cr, Fe and Co too low in energy beside many of their compounds, so one that has been made can seem unstable, most of all where that element is among its competing phases."], "caution": "The crystal's structure or ground state is in some doubt; see the notes after the results.", "values": {"resistivity_300K_microohm_cm": null}, "structure": {"cell": {"a": 4.587}, "sites": [["Co", "4a", 0.1138, 0.1138, 0.1138], ["Ge", "4a", 0.4103, 0.4103, 0.4103]], "relaxed_in": "r²SCAN", "starting_structure": "a calculated one from the Materials Project"}, "ground_state": {"method": "r²SCAN", "program": "dft", "energy_above_hull_meV_per_atom": 84, "magnetic_order": "antiferromagnetic", "kind_of_order_is_decided_in_this_method": false}, "notes_on_the_results": {"notes": ["No value is given. PBEsol loses its moments, so the response would be of another state than the ground state's. Either state may be the real one.", "The remaining notes are on the crystal's structure and ground state.", "The crystal lies 84 meV per atom above another structure of this formula, one built by analogy with a form of NiGe, in space group Pnma.", "The magnetic order is undecided, since the lowest states are too close to rank with confidence. DFT often gives a metal weak moments that the real one lacks, so this one's may not be real.", "In its magnetic order, a distortion strains the crystal by up to 0.5% and shifts atoms by up to 0.02 Å, which is averaged out in the structure that is given."]}, "run_times": {"this_property": ["PBEsol single point, 2 runs (16 atoms): 18 s (4×4×4 k-mesh, spin-polarised) and 22 s (8×8×8 k-mesh) on 4 vCPUs (AMD EPYC).", "PBEsol single point (16 atoms, 8×8×8 k-mesh, spin-polarised): 25 s on 16 vCPUs (AMD EPYC).", "PBEsol relaxation (16 atoms, 6×6×6 k-mesh, 7 steps): 22 s on 16 vCPUs (AMD EPYC).", "Together these used 15 vCPU-minutes."]}}